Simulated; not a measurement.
{"formula": "TiIrSn", "space_group": "Pnma", "property": "Mössbauer parameters", "of": {"nucleus": "193Ir"}, "method": {"name": "r²SCAN", "program": "dft", "known_error": "These runs use's own PAW data, which differ from the ground state's."}, "notes": ["Spin–orbit coupling is left out, which can move the gradients at and beside Ir and Sn. In our tests it moved some heavy elements' by next to nothing, and Bi's in Bi₂Se₃ by over half.", "Where the asymmetry is near 1, the signs and Vzz's axis say little.", "The remaining notes are on the crystal's structure and ground state.", "The crystal lies 261 meV per atom above another structure of this formula, one built by analogy with a form of TiRhSn, in space group Cm."], "caution": "The crystal's structure or ground state is in some doubt; see the notes after the results.", "structure": {"cell": {"a": 6.614, "b": 4.13, "c": 7.867}, "sites": [["Ti", "4c", 0.0329, 0.25, 0.2417], ["Ir", "4c", 0.1182, 0.25, 0.5843], ["Sn", "4c", 0.2134, 0.25, 0.913]], "relaxed_in": "r²SCAN", "starting_structure": "a guess, made by putting other elements into a known structure and scaling its cell"}, "values": {"sites": {"Ir": {"isomer_shift_mm_per_s": -0.06, "quadrupole_splitting_mm_per_s": 1.77, "Vzz_1e21_V_per_m2": 10.1, "asymmetry": 0.93, "Vzz_axis": "towards a neighbouring Sn"}}}, "ground_state": {"method": "r²SCAN", "program": "dft", "energy_above_hull_meV_per_atom": 261, "magnetic_order": "none"}, "notes_on_the_results": {"notes": ["The parameters are for atoms at rest. Velocities are for the γ ray of 73 keV. The splitting has the sign of eQVzz, for the ground level's tabulated quadrupole moment Q of +751 mb (Stone, IAEA, INDC(NDS)-0833, 2021).", "By Löwdin's projections in the DFT code, Ir's d orbitals hold 8.13 electrons, and dxy + dx²−y² − (dxz + dyz)/2 − dz² is −0.04, with z along the axis of Vzz. These counts move charge from anions to cations, so they compare only between sites with like neighbours, and to about 0.03 electron. A positive imbalance makes Vzz more positive, but uneven p orbitals, which aren't counted, often outweigh it.", "The isomer shift is against Ir metal, from the density at the nucleus by a straight line that is fitted to the measured shifts of 7 sites. So few sites make the known error itself unsure, and five of them are complex ions, which we calculated in salts of our own choice.", "The remaining notes are on the crystal's structure and ground state.", "The crystal's relaxation moved far from the starting structure.", "Started from a learned potential's guess instead, DFT relaxes the crystal into another form, with space group P6_3/mmc and 16.93 Å³ per atom, which is 74 meV per atom lower."]}, "run_times": {"this_property": ["r²SCAN single point with electric field gradients (12 atoms, 840 k-points): 66 s on 4 vCPUs (Intel Xeon).", "r²SCAN single point with electric field gradients on a coarser k-mesh as a check (12 atoms, 420 k-points): 71 s on 4 vCPUs (Intel Xeon).", "r²SCAN single point (12 atoms, 420 k-points): 11 s on 16 vCPUs (Intel Xeon).", "Together these used 12 vCPU-minutes."]}}